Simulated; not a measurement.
{"formula": "Hf6FeGe2", "space_group": "P-62m", "property": "magnetic ground state among collinear orders", "method": {"name": "r²SCAN", "program": "dft", "known_error": "On metals of V to Ni other than oxides and halides in our tests, it told rightly whether a magnet has a net moment or is an antiferromagnet in 82 of 96, made strong magnets' net moments 14% too large on average, and gave moments to 13 of 22 that have no magnetic order. Its competing phases and elements may have used any of our builds. Put on one zero, their energies agreed within 0.13 meV per atom in nine of ten, but about one magnetic run in fifty ended in another state."}, "notes": ["The moments are spins alone, and a site's is that within a sphere whose radius is about 0.4 of its atom's shortest bond.", "A label such as Hf1 counts that element's sites, in the structure's order.", "The values with spin–orbit coupling rest on a further run, with no atom moved and the spins started along c. All the others leave it out.", "Moments that are too large can reverse the polarisation's sign, as they do in iron.", "r²SCAN puts the magnetic metals Cr, Fe and Co too low in energy beside many of their compounds, so one that has been made can seem unstable, most of all where that element is among its competing phases.", "In our tests r²SCAN made most magnetic metals' net moments too large, a few by over half. A weak moment can be several times too large, and even a large one may not be real."], "caution": "Some of these results are doubtful; see the notes after them.", "structure": {"cell": {"a": 7.398, "c": 3.627}, "sites": [["Hf", "3f", 0.4061, 0, 0], ["Hf", "3g", 0.7519, 0, 0.5], ["Fe", "1a", 0, 0, 0], ["Ge", "2d", "1/3", "2/3", 0.5]], "relaxed_in": "r²SCAN", "starting_structure": "a calculated one from the Alexandria database"}, "values": {"magnetic_order": "ferromagnetic", "kind_of_order_is_decided_in_this_method": true, "net_moment_μB_per_formula_unit": 2.62, "magnetisation_T": 0.18, "site_moments_μB": {"Hf1": 0.1, "Fe": 1.95}, "spin_polarisation_at_fermi_level_percent": -24, "with_spin_orbit": {"sizes_of_spin_moments_μB": {"Fe": 1.91}, "net_spin_moment_μB_per_formula_unit": 2.51}, "without_it_on_the_same_k_points": {"sizes_of_spin_moments_μB": {"Fe": 1.93}, "net_spin_moment_μB_per_formula_unit": 2.55}, "list_of_orders": [{"order": "parallel spins", "energy_meV_per_magnetic_atom": 0}, {"order": "spins opposed in none of the Fe–Fe pairs at 3.63 Å and 2/3 at 7.40 Å", "energy_meV_per_magnetic_atom": 12.4}, {"order": "spins opposed in half of the Fe–Fe pairs at 3.63 Å and none at 7.40 Å", "energy_meV_per_magnetic_atom": 32}, {"order": "spins opposed in half of the Fe–Fe pairs at 3.63 Å and 2/3 at 7.40 Å", "energy_meV_per_magnetic_atom": 40}, {"order": "spins opposed in all of the Fe–Fe pairs at 3.63 Å and none at 7.40 Å", "energy_meV_per_magnetic_atom": 76}]}, "ground_state": {"method": "r²SCAN", "program": "dft", "energy_above_hull_meV_per_atom": 66}, "notes_on_the_results": {"notes": ["By their coarse meshes of k-points, the list's energies can be several meV off.", "The polarisation is averaged over about 0.1 eV, and is negative since it favours the minority spin.", "This is the lowest state found from 11 collinear starts. The list's distances and energies, per Fe, are from rougher runs with fewer k-points, on the structure relaxed from parallel spins. With the two compared states relaxed and with the full k-points, the best other state lies 12.8 meV per Fe higher. The list leaves out further states, from +98 up."]}}